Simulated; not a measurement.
{"series": "Capture at the levels of C_O–W_Hf in monoclinic HfO₂", "what_changes": "the charge", "about": "These values are gathered from the members' own records, and the series may have further members that aren't given here. A pair of members is compared in the methods that have both. The methods disagree on it if two put it in opposite orders, each by more than any stated margin, and it's otherwise too close to tell if one is within that margin. Signs are counted likewise. A percentage is null where the mean size is within the margin. Agreement between methods doesn't show that they're right.", "quantities": [{"quantity": "the level above the valence band, in eV", "methods_and_checks": ["DFT, in supercells of 120 to 224 sites, with the screened hybrid HSE06, r²SCAN with 1/ε∞ of exact exchange (DD-r²SCAN), the middle-range hybrid HISS and plain r²SCAN. Each has its own band edges and its own curves, along the line between the two charges' minima. A small v is a vacancy. HSE06's levels passed their lab check, missing 55 measured ones, mostly in Si, Ge and GaN, by 0.13 eV on average (10% of the gap), while HISS's and r²SCAN's failed it. HSE06's differences within a host missed by 0.14 eV, nearly their own mean size, its only three in oxides were about 0.4 eV too shallow, and no gate oxide or silicon nitride was checked."], "members": [{"member": "(+3/+2)", "note": "It lies on site 2 of O's 2 kinds (3 Hf at a mean 2.08 Å in the crystal). +3 is never the stable charge. Its own record has further notes.", "HSE06": 2.16, "DD-r²SCAN": 2.63, "HISS": 2.7, "r²SCAN": 1.48}, {"member": "(+1/0)", "note": "It lies on site 2 of O's 2 kinds (3 Hf at a mean 2.08 Å in the crystal). +1 is never the stable charge. Its own record has further notes.", "HSE06": 1.91, "DD-r²SCAN": 2.37, "HISS": 2.48, "r²SCAN": 1.25}, {"member": "(-2/-3)", "note": "It lies on site 1 of O's 2 kinds (4 Hf at a mean 2.20 Å in the crystal). Its own record has further notes. It's outside the gap in r²SCAN.", "HSE06": 5.58, "DD-r²SCAN": 5.99, "HISS": 6.21, "r²SCAN": 4.82}], "agreement": {"margin": 0.03, "all methods": {"on_each_member's_sign": {"disagree": 0}, "on_each_pair's_order": {"disagree": 0}}, "DD-r²SCAN against HSE06": {"on_each_member's_sign": {"disagree": 0}, "on_each_pair's_order": {"disagree": 0}, "mean_difference": 0.447, "mean_absolute_difference_as_percent_of_the_mean_size": 13.9, "mean_absolute_difference_in_changes_between_members_as_percent_of_their_mean_size": 1.6}, "HISS against HSE06": {"on_each_member's_sign": {"disagree": 0}, "on_each_pair's_order": {"disagree": 0}, "mean_difference": 0.58, "mean_absolute_difference_as_percent_of_the_mean_size": 18.0, "mean_absolute_difference_in_changes_between_members_as_percent_of_their_mean_size": 2.5}, "r²SCAN against HSE06": {"on_each_member's_sign": {"disagree": 0}, "on_each_pair's_order": {"disagree": 0}, "mean_difference": -0.7, "mean_absolute_difference_as_percent_of_the_mean_size": 21.8, "mean_absolute_difference_in_changes_between_members_as_percent_of_their_mean_size": 2.7}}}, {"quantity": "the mean of the two charges' relaxation energies, in eV", "methods_and_checks": ["DFT, in supercells of 120 to 224 sites, with the screened hybrid HSE06, r²SCAN with 1/ε∞ of exact exchange (DD-r²SCAN), the middle-range hybrid HISS and plain r²SCAN. Each has its own band edges and its own curves, along the line between the two charges' minima. A small v is a vacancy. These missed their lab check: 20 in HSE06, mostly in GaN, were too large by 0.17 eV on average (53% of their mean), as an offset and not a factor, though changes within a host were good to 28%."], "members": [{"member": "(+3/+2)", "note": "It lies on site 2 of O's 2 kinds (3 Hf at a mean 2.08 Å in the crystal). +3 is never the stable charge. Its own record has further notes.", "HSE06": 1.12, "DD-r²SCAN": 1.18, "HISS": 1.23, "r²SCAN": 1.05}, {"member": "(+1/0)", "note": "It lies on site 2 of O's 2 kinds (3 Hf at a mean 2.08 Å in the crystal). +1 is never the stable charge. Its own record has further notes.", "HSE06": 1.06, "DD-r²SCAN": 1.11, "HISS": 1.18, "r²SCAN": 0.96}, {"member": "(-2/-3)", "note": "It lies on site 1 of O's 2 kinds (4 Hf at a mean 2.20 Å in the crystal). Its own record has further notes. HSE06's, DD-r²SCAN's and r²SCAN's rest on an extended curve.", "HSE06": 1.05, "DD-r²SCAN": 1.11, "HISS": 1.17, "r²SCAN": 0.88}], "agreement": {"margin": 0.03, "all methods": {"on_each_member's_sign": {"disagree": 0}, "on_each_pair's_order": {"disagree": 0}}, "DD-r²SCAN against HSE06": {"on_each_member's_sign": {"disagree": 0}, "on_each_pair's_order": {"disagree": 0}, "mean_difference": 0.0567, "mean_absolute_difference_as_percent_of_the_mean_size": 5.3, "mean_absolute_difference_in_changes_between_members_as_percent_of_their_mean_size": 14.3}, "HISS against HSE06": {"on_each_member's_sign": {"disagree": 0}, "on_each_pair's_order": {"disagree": 0}, "mean_difference": 0.117, "mean_absolute_difference_as_percent_of_the_mean_size": 10.8, "mean_absolute_difference_in_changes_between_members_as_percent_of_their_mean_size": 14.3}, "r²SCAN against HSE06": {"on_each_member's_sign": {"disagree": 0}, "on_each_pair's_order": {"disagree": 0}, "mean_difference": -0.113, "mean_absolute_difference_as_percent_of_the_mean_size": 10.5, "mean_absolute_difference_in_changes_between_members_as_percent_of_their_mean_size": 142.9}}}, {"quantity": "the classical barrier to capturing an electron, in eV, where the level is in the gap and the curves give one under 2.5", "methods_and_checks": ["DFT, in supercells of 120 to 224 sites, with the screened hybrid HSE06, r²SCAN with 1/ε∞ of exact exchange (DD-r²SCAN), the middle-range hybrid HISS and plain r²SCAN. Each has its own band edges and its own curves, along the line between the two charges' minima. A small v is a vacancy. These missed their lab check: half of 16 in HSE06 were 0.12 to 2.3 eV where the measured activation energy is under 0.09, so a high one doesn't show that the real capture is slow."], "members": [{"member": "(+3/+2)", "note": "It lies on site 2 of O's 2 kinds (3 Hf at a mean 2.08 Å in the crystal). +3 is never the stable charge. Its own record has further notes."}, {"member": "(+1/0)", "note": "It lies on site 2 of O's 2 kinds (3 Hf at a mean 2.08 Å in the crystal). +1 is never the stable charge. Its own record has further notes."}, {"member": "(-2/-3)", "note": "It lies on site 1 of O's 2 kinds (4 Hf at a mean 2.20 Å in the crystal). Its own record has further notes.", "DD-r²SCAN": 0.08}]}, {"quantity": "the classical barrier to capturing a hole, in eV, where the level is in the gap and the curves give one under 2.5", "methods_and_checks": ["DFT, in supercells of 120 to 224 sites, with the screened hybrid HSE06, r²SCAN with 1/ε∞ of exact exchange (DD-r²SCAN), the middle-range hybrid HISS and plain r²SCAN. Each has its own band edges and its own curves, along the line between the two charges' minima. A small v is a vacancy. These missed their lab check: half of 16 in HSE06 were 0.12 to 2.3 eV where the measured activation energy is under 0.09, so a high one doesn't show that the real capture is slow."], "members": [{"member": "(+3/+2)", "note": "It lies on site 2 of O's 2 kinds (3 Hf at a mean 2.08 Å in the crystal). +3 is never the stable charge. Its own record has further notes.", "r²SCAN": 0.05}, {"member": "(+1/0)", "note": "It lies on site 2 of O's 2 kinds (3 Hf at a mean 2.08 Å in the crystal). +1 is never the stable charge. Its own record has further notes. DD-r²SCAN's, HISS's and r²SCAN's rest on an extended curve.", "r²SCAN": 0.03}, {"member": "(-2/-3)", "note": "It lies on site 1 of O's 2 kinds (4 Hf at a mean 2.20 Å in the crystal). Its own record has further notes. HSE06's is over 2.5."}]}]}